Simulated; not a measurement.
{"formula": "C10H14N2O3", "space_group": "P-1", "property": "orbital make-up of the electronic states", "method": {"name": "r²SCAN+rVV10, with Löwdin's projections of the states", "program": "our DFT code", "known_error": "In our tests on 61 crystals, our DFT code and VASP agreed within 0.05 eV on a centre and 1 point on a share nine times in ten, but another choice of orbitals often changes a share by 10 to 60% of itself, and typically moves a centre by 0.1 eV, or by 0.3 for an early metal's d and 0.7 for a metal's p."}, "notes": ["Our DFT code projects the states on free atoms' orbitals, made orthogonal by Löwdin's method, and our own script averages over energy, so counts and shares are approximate.", "A shell's centre is the mean energy of the middle 80% of its filled states, over all its element's atoms, and its marks are the means around their 10% and 90% points. Its count includes its share of the bonds, so a formally empty shell has one too.", "What a shell has below the lowest energy that is counted, as in the 2s bands of N, O and F, is left out, so its count can be short.", "Energies are from the valence-band top, and states are counted down to −12 eV. A shell may have gaps between its marks, so its centre is a mean and needn't be a level. Weight in a distant band can pull a mark far out, and the centre too.", "The shares of the highest filled and the lowest empty state are means over any states that are degenerate with them. Those within 0.3 eV can differ, since a flatter band nearby can outweigh that state.", "The rest of the states lies in shells that aren't named, such as most elements' outer s, or in no orbital, as between the atoms.", "The remaining notes are on the crystal's structure and ground state.", "In a crystal of molecules, the gap in r²SCAN+rVV10 was typically 35 to 45% narrower than by G₀W₀ in our tests."], "structure": {"cell": {"a": 5.443, "b": 9.537, "c": 9.942, "alpha": 71.8, "beta": 85.56, "gamma": 82.93}, "sites": [["C", "2i", 0.0264, 0.0309, 0.2846], ["C", "2i", 0.0734, 0.7843, 0.9912], ["C", "2i", 0.1165, 0.2472, 0.0845], ["C", "2i", 0.1257, 0.6881, 0.139], ["C", "2i", 0.1589, 0.9957, 0.7921], ["C", "2i", 0.1615, 0.1486, 0.2235], ["C", "2i", 0.2059, 0.9041, 0.9297], ["C", "2i", 0.215, 0.6561, 0.5742], ["C", "2i", 0.3395, 0.6101, 0.7155], ["C", "2i", 0.4309, 0.4969, 0.287], ["H", "2i", 0.0347, 0.3687, 0.8105], ["H", "2i", 0.0627, 0.9567, 0.39], ["H", "2i", 0.0473, 0.7308, 0.5749], ["H", "2i", 0.1787, 0.7537, 0.2021], ["H", "2i", 0.1635, 0.5589, 0.551], ["H", "2i", 0.2125, 0.5561, 0.8016], ["H", "2i", 0.2883, 0.4907, 0.1004], ["H", "2i", 0.2805, 0.4408, 0.3532], ["H", "2i", 0.3065, 0.1696, 0.2813], ["H", "2i", 0.3465, 0.9286, 0.988], ["H", "2i", 0.3391, 0.7123, 0.4878], ["H", "2i", 0.3863, 0.7076, 0.7399], ["H", "2i", 0.4731, 0.585, 0.3272], ["H", "2i", 0.4852, 0.6194, 0.0774], ["O", "2i", 0.2395, 0.3595, 0.0289], ["O", "2i", 0.2628, 0.196, 0.6066], ["O", "2i", 0.4305, 0.1553, 0.8083], ["N", "2i", 0.2917, 0.1215, 0.7323], ["N", "2i", 0.3385, 0.5715, 0.1419]], "relaxed_in": "r²SCAN+rVV10", "starting_structure": "a measured one from the Crystallography Open Database"}, "values": {"filled_shells": {"C 2p": {"electrons_per_atom": 2.8, "centre_eV": -5.07, "lower_mark_eV": -9.2, "upper_mark_eV": -1.7}, "H 1s": {"electrons_per_atom": 0.6, "centre_eV": -5.55, "lower_mark_eV": -9.9, "upper_mark_eV": -3.0}, "O 2p": {"electrons_per_atom": 4.5, "centre_eV": -3.46, "lower_mark_eV": -8.3, "upper_mark_eV": -0.8}, "N 2p": {"electrons_per_atom": 2.6, "centre_eV": -7.6, "lower_mark_eV": -9.7, "upper_mark_eV": -4.1}}, "shares_within_0.3_eV_of_the_valence_band_top_percent": {"C 2p": 56, "O 2p": 38, "N 2p": 4, "H 1s": 1, "the rest": 2}, "shares_within_0.3_eV_of_the_conduction_band_bottom_percent": {"O 2p": 44, "N 2p": 27, "C 2p": 26, "H 1s": 1, "the rest": 3}, "shares_of_the_highest_filled_state_percent": {"C 2p": 54, "O 2p": 40, "N 2p": 4, "H 1s": 1, "the rest": 1}, "shares_of_the_lowest_empty_state_percent": {"O 2p": 42, "N 2p": 26, "C 2p": 26, "H 1s": 2, "the rest": 4}}, "ground_state": {"method": "r²SCAN+rVV10", "program": "our DFT code", "energy_above_hull_meV_per_atom": 255, "magnetic_order": "none"}, "run_times": {"this_property": ["Our DFT code, r²SCAN+rVV10 single point with density of states (58 atoms, 45 k-points, 396-point k-mesh for the density of states): 1.9 min on 16 vCPUs (AMD EPYC)."]}}